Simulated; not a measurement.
{"formula": "RbLiNpO3", "space_group": "Cmcm", "property": "electric field gradients and quadrupole couplings", "method": {"name": "r²SCAN+U (U = 1 eV on Np)", "program": "dft", "known_error": "In our tests on 74 crystals, none a known magnet or with a U, 83 quadrupole couplings lay typically 10% from the measured ones, but small ones can be far off, and in four salts with nearly degenerate d orbitals Fe's Mössbauer splittings were mostly 1.6 to 3 times too large."}, "notes": ["The gradients are for atoms at rest. Vzz is the tensor's principal value of largest size. A coupling is the size of eQVzz/h, for the isotope's tabulated quadrupole moment Q (Stone, IAEA, INDC(NDS)-0833, 2021). A site's number counts its element's sites in the structure's order.", "Spin–orbit coupling is left out, which can move the gradients at and beside Np. In our tests it moved some heavy elements' by next to nothing, and Bi's in Bi₂Se₃ by over half.", "The gradients are those of the magnetic state, whose order, uneven filling of the orbitals or slight distortion can give a site a gradient or an asymmetry that the structure's symmetry forbids. Where it makes a site's atoms differ, the largest is given. An NQR line leaves out the hyperfine field of that order, which would split it.", "The remaining notes are on the crystal's structure and ground state.", "The ground state's moments on neptunium are the spins alone, without the orbital moments that spin–orbit coupling brings. The real moments on neptunium, and their order, may be quite different, or they may vanish.", "r²SCAN+U can choose the wrong magnetic order, or give one to a crystal that really has none."], "caution": "The crystal's structure or ground state is in some doubt; see the notes after the results.", "structure": {"cell": {"a": 3.548, "b": 12.343, "c": 8.965}, "sites": [["Rb", "4c", 0, 0.2671, 0.25], ["Li", "4c", 0, 0.5456, 0.25], ["Np", "4a", 0, 0, 0], ["O", "4c", 0, 0.9658, 0.25], ["O", "8f", 0, 0.3938, 0.5552]], "relaxed_in": "r²SCAN+U (U = 1 eV on Np)", "starting_structure": "a calculated one from the Alexandria database"}, "values": {"sites": {"Rb": {"Vzz_1e21_V_per_m2": 5.05, "asymmetry": 0.02, "isotope": "87Rb", "quadrupole_coupling_size_MHz": 16.3, "highest_NQR_line_MHz": 8.15}, "Li": {"Vzz_1e21_V_per_m2": -0.143, "asymmetry": 0.78, "Vzz_axis": "along c", "isotope": "7Li", "quadrupole_coupling_size_MHz": 0.138, "highest_NQR_line_MHz": 0.076}, "Np": {"Vzz_1e21_V_per_m2": null}, "O1": {"Vzz_1e21_V_per_m2": 0.126, "asymmetry": 0.49, "isotope": "17O", "quadrupole_coupling_size_MHz": 0.078, "highest_NQR_line_MHz": 0.023}, "O2": {"Vzz_1e21_V_per_m2": -0.41, "asymmetry": 0.66, "isotope": "17O", "quadrupole_coupling_size_MHz": 0.253, "highest_NQR_line_MHz": 0.071}}}, "ground_state": {"method": "r²SCAN+U", "program": "dft", "energy_above_hull_meV_per_atom": 0, "magnetic_order": "antiferromagnetic"}, "notes_on_the_results": {"notes": ["In 10²¹ V/m², Vzz comes out as +56.4 (asymmetry 0.63) at Np. That isn't given as a value, since the f shell may be partly filled, and this calculation can't be relied on for which of its orbitals are filled.", "The remaining notes are on the crystal's structure and ground state.", "The electrons with a U may settle in several states, and this is the lowest that a search found in this cell."]}, "run_times": {"this_property": ["r²SCAN+U single point with electric field gradients (12 atoms, 270 k-points, spin-polarised): 40 s on 16 vCPUs (Intel Xeon)."]}}